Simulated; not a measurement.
{"material": "amorphous Si₀.₉Nb₀.₁O₂.₀₅ on 4H-SiC", "family": "amorphous insulators on GaN and silicon carbide", "design": {"channel": "4H-SiC", "host": "Si", "guest": "Nb", "share": 0.1, "nitrogen": 0}, "what": "one cell of amorphous Si₀.₉Nb₀.₁O₂.₀₅", "formula": "Nb4O76Si33", "method": "Quenched from the melt with the learned potential PET-MAD, which also gave the vibrations, and relaxed with its cell in r²SCAN (our DFT code). The gap with vibrations is from one snapshot, so its difference from the gap at rest is noisy. A gap is at Γ. It passes over one filled level for every 20 anions, and up to as many empty ones that are spread over fewer than ten atoms. The optical permittivity is from r²SCAN in VASP.", "check_against_measurements": {"summary": "Barriers for holes were compared with 18 photoemission values from three groups, mostly of simple oxides on GaN. A change of insulator within one group's values was 0.63 eV off, against 1.03 eV for predicting no change, but among the metal oxides alone it was hardly better than predicting no change. Barriers for electrons failed the same check (1.6 eV off, no better than no change), and oxynitrides, the interface's own dipole and the other properties are unchecked.", "properties": {"barrier for holes": {"bar": "missed, with an error in a change of 0.63 eV, where 0.5 was allowed and predicting no change gives 1.03", "least_change_taken_as_resolved": "0.65 eV"}}, "failed": {"barrier for electrons": "an error in a change of 1.63 eV, against a bar of 0.50 and 1.60 for predicting no change"}}, "known_limit": "Against 12 measured cases on GaN and SiC, ten of this method's conduction edges were within about 0.8 eV, as often high as low. MgO's was about 3 eV too low, and that of an oxide of Al and Ti 1.5 eV too high. So a change in the barrier for electrons between insulators was no better than predicting none.", "caveats": ["By our own rule, a cell is partly crystallised if its cations' strongest Bragg peak is over half a perfect crystal's. Glassy ones have 0.15 to 0.4 of it, and some lie between.", "The hybrid's gaps of these glasses can miss those of real films by about 2 eV either way. Silica's is 9.9 eV against a measured 8.9 (Afanas'ev and Stesmans, 2000), and MgO's barriers on GaN are 2.3 eV for holes and 0.1 for electrons, against a measured 1.2 and 2.8 (Supardan and colleagues, 2019)."], "quench_ps": 13.8, "partly_crystallised": false, "density_g_cm3": 2.423, "optical_permittivity_zz": 2.279, "gap_ev": {"r2scan": 4.71, "hse06": 5.885, "dielectric_dependent_pbe0": 8.569, "dielectric_dependent_pbe0_with_vibrations": 8.619}, "cations": {"Nb": {"anions_around": 5.25, "median_bond_angstrom": 1.914}, "Si": {"anions_around": 4.0, "median_bond_angstrom": 1.619}}, "largest_force_left_ev_angstrom": 0.021, "structure_from_learned_potential": {"lattice_angstrom": [[11.991, 0.0, 0.0], [0.0, 11.991, 0.0], [0.0, 0.0, 11.991]], "sites_fractional": [["O", 0.6246, 0.7091, 0.3814], ["Nb", 0.8959, 0.1751, 0.5393], ["Si", 0.7611, 0.1253, 0.3208], ["O", 0.7708, 0.2448, 0.0792], ["O", 0.5427, 0.2581, 0.0927], ["O", 0.3777, 0.993, 0.7713], ["Si", 0.5814, 0.9506, 0.0568], ["O", 0.9059, 0.5742, 0.6874], ["O", 0.957, 0.5358, 0.4226], ["Si", 0.7764, 0.5719, 0.7141], ["O", 0.9858, 0.0846, 0.4359], ["O", 0.2493, 0.6627, 0.9348], ["Si", 0.4818, 0.3012, 0.4584], ["Si", 0.9738, 0.6854, 0.981], ["Si", 0.1229, 0.7485, 0.6768], ["O", 0.6134, 0.8243, 0.5805], ["O", 0.7803, 0.996, 0.2858], ["O", 0.3949, 0.5832, 0.3088], ["O", 0.3721, 0.1975, 0.7021], ["O", 0.593, 0.4192, 0.9646], ["O", 0.6706, 0.6966, 0.1566], ["O", 0.1902, 0.0648, 0.6825], ["Si", 0.7551, 0.7688, 0.0796], ["O", 0.6333, 0.3492, 0.7544], ["O", 0.7615, 0.9889, 0.6314], ["O", 0.5132, 0.6025, 0.5888], ["O", 0.21, 0.7146, 0.3519], ["O", 0.7634, 0.1442, 0.4517], ["Si", 0.4961, 0.3747, 0.0468], ["Si", 0.0643, 0.028, 0.3406], ["O", 0.8428, 0.843, 0.1484], ["O", 0.7197, 0.6944, 0.7002], ["O", 0.1812, 0.3628, 0.9096], ["Si", 0.4524, 0.5508, 0.7002], ["Si", 0.0716, 0.0894, 0.7438], ["O", 0.0948, 0.3468, 0.2851], ["O", 0.0055, 0.8073, 0.9325], ["Si", 0.3377, 0.319, 0.6516], ["Si", 0.3205, 0.6932, 0.2769], ["O", 0.5267, 0.9497, 0.408], ["Nb", 0.057, 0.4138, 0.4242], ["Si", 0.4616, 0.9193, 0.8449], ["O", 0.1258, 0.1292, 0.2693], ["O", 0.8818, 0.0586, 0.0977], ["O", 0.5324, 0.9282, 0.18], ["O", 0.9675, 0.1044, 0.6582], ["O", 0.0289, 0.4153, 0.764], ["Si", 0.8838, 0.1902, 0.1323], ["O", 0.6463, 0.0681, 0.0571], ["O", 0.9948, 0.9566, 0.25], ["Si", 0.2482, 0.3709, 0.0247], ["Si", 0.4357, 0.05, 0.436], ["O", 0.3661, 0.0355, 0.5513], ["O", 0.4696, 0.4617, 0.1451], ["O", 0.3774, 0.3559, 0.9869], ["Si", 0.1269, 0.3285, 0.7933], ["Si", 0.8964, 0.656, 0.4076], ["O", 0.2187, 0.7955, 0.7598], ["Si", 0.6849, 0.6426, 0.2786], ["Si", 0.8745, 0.9629, 0.1941], ["O", 0.3675, 0.0198, 0.3187], ["Si", 0.0131, 0.548, 0.7629], ["O", 0.5876, 0.336, 0.5358], ["O", 0.1758, 0.4616, 0.4854], ["O", 0.2781, 0.687, 0.1492], ["O", 0.3482, 0.6249, 0.7385], ["O", 0.7921, 0.2792, 0.6154], ["O", 0.9903, 0.5899, 0.8879], ["O", 0.033, 0.9927, 0.8285], ["O", 0.4026, 0.7979, 0.2913], ["O", 0.4938, 0.1705, 0.4306], ["Si", 0.4589, 0.9186, 0.2917], ["Si", 0.6284, 0.454, 0.8414], ["O", 0.0796, 0.2046, 0.8116], ["O", 0.806, 0.6834, 0.504], ["O", 0.3614, 0.3135, 0.5192], ["O", 0.8189, 0.6392, 0.2968], ["O", 0.9942, 0.7498, 0.3964], ["Si", 0.1222, 0.7928, 0.4197], ["O", 0.7503, 0.5145, 0.834], ["Si", 0.1118, 0.2449, 0.1975], ["Nb", 0.7132, 0.8797, 0.71], ["O", 0.22, 0.4926, 0.0754], ["Si", 0.3074, 0.7181, 0.8263], ["O", 0.6685, 0.853, 0.0162], ["Si", 0.6521, 0.1872, 0.1185], ["O", 0.0047, 0.2439, 0.1111], ["O", 0.2097, 0.3348, 0.6874], ["O", 0.8408, 0.6864, 0.0129], ["O", 0.8664, 0.1968, 0.2679], ["Si", 0.2029, 0.6251, 0.0568], ["O", 0.653, 0.1705, 0.2535], ["O", 0.1519, 0.7731, 0.5496], ["Si", 0.9686, 0.8748, 0.8221], ["O", 0.1131, 0.6155, 0.7034], ["O", 0.1386, 0.9263, 0.3945], ["O", 0.4106, 0.4232, 0.6933], ["O", 0.8337, 0.8763, 0.8167], ["O", 0.7169, 0.4938, 0.6159], ["O", 0.0072, 0.8104, 0.7089], ["O", 0.6185, 0.5253, 0.285], ["Nb", 0.6436, 0.6862, 0.5374], ["O", 0.4782, 0.9628, 0.9709], ["O", 0.585, 0.9233, 0.7886], ["Si", 0.3262, 0.0723, 0.6759], ["O", 0.0705, 0.6573, 0.0728], ["O", 0.414, 0.7939, 0.857], ["O", 0.4756, 0.3782, 0.3489], ["Si", 0.6839, 0.358, 0.6276], ["O", 0.5429, 0.55, 0.7998], ["O", 0.9888, 0.2973, 0.5099], ["Si", 0.4875, 0.4896, 0.2751], ["O", 0.2161, 0.2759, 0.1165]]}, "structure_after_r2scan": {"lattice_angstrom": [[11.803, -0.03, 0.39], [-0.03, 11.826, 0.23], [0.39, 0.23, 12.364]], "sites_fractional": [["O", 0.6208, 0.7093, 0.3899], ["Nb", 0.8741, 0.143, 0.5417], ["Si", 0.7504, 0.1071, 0.3263], ["O", 0.7719, 0.2583, 0.0997], ["O", 0.5385, 0.2582, 0.1124], ["O", 0.3888, 0.9988, 0.765], ["Si", 0.581, 0.9672, 0.0466], ["O", 0.9169, 0.569, 0.6834], ["O", 0.948, 0.5263, 0.3992], ["Si", 0.7822, 0.5637, 0.7029], ["O", 0.9689, 0.0559, 0.4376], ["O", 0.2408, 0.6786, 0.9414], ["Si", 0.4838, 0.3094, 0.4568], ["Si", 0.9648, 0.6816, 0.9804], ["Si", 0.1323, 0.7464, 0.6775], ["O", 0.6341, 0.8394, 0.5753], ["O", 0.7823, 0.982, 0.2827], ["O", 0.4014, 0.59, 0.2959], ["O", 0.3824, 0.1987, 0.683], ["O", 0.6039, 0.4023, 0.9624], ["O", 0.6681, 0.7334, 0.1731], ["O", 0.1962, 0.0659, 0.6861], ["Si", 0.7549, 0.7863, 0.0777], ["O", 0.6235, 0.3412, 0.7525], ["O", 0.7943, 0.9936, 0.6335], ["O", 0.5175, 0.6118, 0.6047], ["O", 0.212, 0.7038, 0.3573], ["O", 0.7423, 0.1145, 0.4544], ["Si", 0.5018, 0.3735, 0.0523], ["Si", 0.0581, 0.0162, 0.3411], ["O", 0.8551, 0.8611, 0.1207], ["O", 0.7251, 0.6903, 0.6923], ["O", 0.1911, 0.3497, 0.913], ["Si", 0.4537, 0.5507, 0.7133], ["Si", 0.0706, 0.0941, 0.7402], ["O", 0.1214, 0.347, 0.2972], ["O", 0.0044, 0.8036, 0.9265], ["Si", 0.3395, 0.3246, 0.6481], ["Si", 0.317, 0.6944, 0.2682], ["O", 0.5219, 0.95, 0.3895], ["Nb", 0.0401, 0.3982, 0.4247], ["Si", 0.4685, 0.9272, 0.841], ["O", 0.1167, 0.1271, 0.2744], ["O", 0.8994, 0.0777, 0.1093], ["O", 0.5173, 0.9513, 0.1656], ["O", 0.9834, 0.1221, 0.6483], ["O", 0.0294, 0.4124, 0.786], ["Si", 0.8846, 0.2056, 0.1516], ["O", 0.6543, 0.0823, 0.049], ["O", 0.9996, 0.9451, 0.2493], ["Si", 0.2503, 0.3679, 0.024], ["Si", 0.4343, 0.0523, 0.4307], ["O", 0.3706, 0.0266, 0.5497], ["O", 0.4834, 0.4685, 0.1412], ["O", 0.3853, 0.3612, 0.9935], ["Si", 0.1291, 0.3238, 0.8052], ["Si", 0.898, 0.6524, 0.4001], ["O", 0.2256, 0.7997, 0.753], ["Si", 0.6879, 0.6604, 0.2818], ["Si", 0.8846, 0.9662, 0.1901], ["O", 0.3604, 0.033, 0.3223], ["Si", 0.0128, 0.5456, 0.769], ["O", 0.5859, 0.3395, 0.5344], ["O", 0.1347, 0.4377, 0.5148], ["O", 0.2624, 0.6817, 0.152], ["O", 0.3498, 0.6246, 0.7577], ["O", 0.7723, 0.2514, 0.6159], ["O", 0.9752, 0.5905, 0.887], ["O", 0.0189, 0.9922, 0.8181], ["O", 0.3896, 0.8095, 0.2727], ["O", 0.4891, 0.1768, 0.4312], ["Si", 0.4481, 0.9311, 0.2809], ["Si", 0.6286, 0.442, 0.8386], ["O", 0.0779, 0.1982, 0.8196], ["O", 0.8044, 0.6696, 0.4995], ["O", 0.361, 0.3344, 0.5178], ["O", 0.8237, 0.6633, 0.2936], ["O", 0.998, 0.7446, 0.4076], ["Si", 0.1271, 0.7857, 0.4255], ["O", 0.7522, 0.5032, 0.8213], ["Si", 0.116, 0.2496, 0.209], ["Nb", 0.7257, 0.8765, 0.7034], ["O", 0.2138, 0.4908, 0.0669], ["Si", 0.3065, 0.7268, 0.831], ["O", 0.6677, 0.8654, 0.0119], ["Si", 0.6522, 0.1882, 0.1284], ["O", 0.0038, 0.2718, 0.1383], ["O", 0.2117, 0.3331, 0.6967], ["O", 0.8295, 0.6874, 0.019], ["O", 0.8548, 0.1929, 0.2818], ["Si", 0.1931, 0.6257, 0.0585], ["O", 0.645, 0.149, 0.2562], ["O", 0.1601, 0.7674, 0.5501], ["Si", 0.9668, 0.8677, 0.8178], ["O", 0.1225, 0.6132, 0.7145], ["O", 0.1412, 0.9198, 0.3917], ["O", 0.4113, 0.4251, 0.6943], ["O", 0.8296, 0.859, 0.8145], ["O", 0.7267, 0.4816, 0.6141], ["O", 0.0123, 0.8069, 0.708], ["O", 0.6286, 0.5385, 0.2733], ["Nb", 0.646, 0.6943, 0.5385], ["O", 0.4864, 0.9793, 0.9574], ["O", 0.5957, 0.9223, 0.7809], ["Si", 0.3333, 0.072, 0.6697], ["O", 0.0561, 0.6497, 0.0704], ["O", 0.4138, 0.8024, 0.8601], ["O", 0.488, 0.3856, 0.3459], ["Si", 0.6776, 0.348, 0.6267], ["O", 0.5403, 0.5407, 0.8085], ["O", 0.9495, 0.276, 0.4814], ["Si", 0.4979, 0.4964, 0.2661], ["O", 0.22, 0.2706, 0.1179]]}, "run_times": ["r²SCAN and HSE06 on the channel's crystal in our DFT code (8 atoms): 8 s on 16 vCPUs (Intel Xeon).", "melt, quench and vibrations of the glass with PET-MAD, 6 runs (113 atoms): 2,603 to 3,051 s each on 4 vCPUs (AMD EPYC).", "r²SCAN relaxation of the glass in our DFT code, 6 runs (113 atoms): 96 to 999 s each on 16 vCPUs (AMD EPYC, Intel Xeon).", "levels of the glass in our DFT code, once with HSE06 and twice with dielectric-dependent PBE0, 6 runs (113 atoms): 192 to 512 s each on 16 vCPUs (AMD EPYC, Intel Xeon).", "melt and quench of the insulator on the channel with PET-MAD, 10 runs (287 atoms): 746 to 1,639 s each on 16 vCPUs (AMD EPYC, Intel Xeon).", "r²SCAN relaxation of the stack in our DFT code, 10 runs (383 atoms): 158 to 807 s each on 16 vCPUs (AMD EPYC, Intel Xeon)."]}